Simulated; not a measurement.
{"material": "amorphous SiO₂/largely crystalline HfO₂ with an oxide layer of 75% Na and 25% Ti", "family": "dipole layers between amorphous silica and largely crystalline hafnia", "design": {"dopant": "Ti", "codopant": "Na", "share": 75}, "added_cations_1e14_per_cm2": {"Na": 5.44, "Ti": 1.81}, "method": "Learned potentials made this structure. NEP89 quenched the two films, and PET-MAD relaxed them, and then, with every mass set to 25 u, melted the middle of the stack at 5000 K, held it at 3200 K for 4.5 ps, cooled it to 1400 K in 9 ps and then to 100 K, and relaxed it. r²SCAN at 500 eV (PAW, Γ point, dipole correction) then relaxed it for up to 12 steps, towards 0.12 eV/Å. Atoms tagged 0 stayed where the potentials put them, and those tagged 2 moved as one body. The undoped stacks' and crystalline oxides' values were calculated beforehand in the DFT code, with the same PAW files. A threshold shift is the vacuum step of a blank, which is the same stack with a layer of HfO₂, less this stack's.", "check_against_measurements": "This method missed its check: for six elements, differences between mean shifts were 0.32 V off, where 0.25 was allowed and predicting no change gives 0.44. That supports a large change's direction, and not its size. The other quantities are unchecked. No measured shift was compared for Na. Measured with Ti alone, in other stacks: about +0.25 V for 1 nm of its oxide (Maeng et al., Applied Physics Letters 96, 082905, 2010).", "limits": "There is no silicon channel, gate metal or fixed charge, and the layer was put at the interface by hand. The potentials have no explicit long-range electrostatics. PET-MAD's energies favour large dipoles more than r²SCAN's do, so it probably exaggerates differences between layers. The slab's free faces can set its gap. The melt's height is fixed by an assumed volume for each oxide, which the added thickness mostly repeats.", "note": "This is one small glass. Its step scatters from glass to glass by 0.6 to 1.2 V, depending on the layer, so only the mean of many is a prediction. A state's shares are as the DFT code divides it among the atoms, and another division would give other shares.", "zero_of_the_shifts": "The blank only adds HfO₂ to HfO₂, which should shift nothing, yet its vacuum step lies 0.26 ± 0.05 V from that of the stack with no layer, for an unknown cause. So the zero of these shifts is unsure by about that much, and those from the blank were mostly more negative than the measured ones.", "threshold_shift_of_all_cells_V": {"mean": -1.309, "standard_error": 0.075, "cells": 128, "mean_from_the_stack_with_no_layer": -1.045}, "r2SCAN": {"vacuum_step_hafnia_less_silica_eV": 0.003, "slab_gap_eV": 3.466, "highest_filled_state_shares": {"Si": 0.0, "O": 0.91, "Hf": 0.05, "Ti": 0.0, "Na": 0.04}, "lowest_empty_state_shares": {"Si": 0.01, "O": 0.2, "Hf": 0.04, "Ti": 0.74, "Na": 0.0}, "threshold_shift_V": -1.619, "largest_force_left_eV_per_angstrom": 0.119, "dopants": {"Na": {"effective_coordination_number": 3.99, "oxygen_bond_angstrom": 2.36, "share_of_its_oxygens_on_Si": 0.58, "share_of_its_oxygens_on_Hf": 0.63}, "Ti": {"effective_coordination_number": 4.44, "oxygen_bond_angstrom": 1.878, "share_of_its_oxygens_on_Si": 0.22, "share_of_its_oxygens_on_Hf": 0.78}}, "Si_O_Si_bridges": 44, "oxygens_on_one_Si": 8, "O_O_bonds": 0}, "structure_from_the_learned_potentials": {"cell_angstrom": [10.5, 10.5, 28.0], "elements": "Si O Si O O O O O O Si O O O O Si Si O Si O Si O O O O Si O Si Si O O Si O O Si Si Si O O O Si O Si O O O Si Si Si Si O O O O O O O O O O O Si Si O O Si O O Si O O O O Hf O O O O O O O O O O O Hf Hf Hf O Hf O O O O O Hf Hf O O Hf O Hf O O O Hf O O O O Hf Hf O O Hf O O O O Hf Hf O O Hf Hf O O Hf O O Hf O O O Hf Hf O O O Hf O Hf O Hf O O Ti Na O O Na Na O Na O Ti Na Na O O", "tags": "111010101100101011100001100001100000100110101101111001101110001000011100111121222112111212221112212122221211222122212111211211122111122112212222111111111111111", "positions_angstrom": [[5.842, 10.042, 14.718], [10.148, 1.132, 10.078], [5.136, 3.692, 11.668], [9.895, 1.526, 6.047], [8.137, 5.382, 12.238], [2.95, 8.216, 5.325], [5.131, 8.775, 13.928], [3.954, 6.67, 8.75], [8.597, 3.288, 10.536], [9.332, 2.002, 11.2], [7.539, 0.433, 5.278], [5.524, 9.154, 5.25], [6.434, 6.376, 13.959], [8.316, 4.594, 7.69], [6.702, 1.073, 12.25], [4.426, 3.384, 8.573], [5.596, 5.304, 11.635], [6.953, 5.321, 8.292], [1.806, 2.328, 10.562], [0.412, 2.685, 6.59], [1.203, 8.597, 7.236], [1.874, 0.763, 8.214], [1.94, 2.366, 6.174], [6.324, 6.754, 7.756], [6.591, 9.012, 10.724], [10.326, 4.081, 6.025], [7.068, 9.426, 5.72], [8.041, 10.284, 8.32], [0.317, 2.795, 8.219], [5.484, 8.42, 9.741], [1.492, 2.886, 12.116], [9.375, 7.399, 7.27], [2.1, 6.208, 6.819], [9.219, 7.242, 5.653], [4.06, 9.236, 5.979], [2.875, 1.327, 7.024], [10.358, 2.609, 12.3], [3.12, 4.274, 8.244], [8.546, 5.795, 5.328], [8.569, 4.892, 10.723], [6.264, 0.853, 13.782], [1.636, 7.568, 6.046], [6.008, 10.3, 11.519], [5.764, 4.244, 8.219], [7.455, 5.596, 9.797], [6.74, 6.25, 12.384], [8.265, 1.59, 6.155], [5.099, 7.714, 8.353], [0.521, 6.785, 10.45], [4.477, 3.289, 10.217], [7.744, 9.746, 9.815], [0.289, 7.352, 5.12], [3.415, 0.221, 5.98], [10.009, 5.508, 10.5], [1.005, 4.502, 15.195], [9.588, 9.929, 7.984], [6.982, 7.754, 11.707], [6.314, 2.564, 11.791], [8.316, 1.027, 12.006], [7.849, 1.303, 7.734], [10.303, 8.498, 8.034], [2.657, 5.803, 8.294], [1.706, 6.108, 9.551], [7.112, 9.356, 7.352], [8.732, 4.411, 6.146], [4.313, 8.902, 7.531], [8.168, 8.371, 5.119], [0.968, 1.725, 9.269], [4.34, 3.575, 13.036], [10.431, 8.019, 9.563], [4.19, 2.051, 7.67], [7.878, 3.098, 5.654], [2.819, 4.289, 14.268], [4.216, 0.585, 19.211], [0.657, 5.87, 19.097], [0.775, 10.022, 15.133], [0.726, 4.191, 22.88], [2.087, 2.243, 13.479], [4.227, 4.192, 22.88], [0.727, 9.441, 22.881], [9.479, 1.782, 20.871], [2.553, 5.829, 17.238], [2.487, 0.593, 17.234], [7.727, 9.44, 22.88], [7.933, 9.814, 17.278], [4.134, 9.785, 17.463], [5.85, 7.038, 18.631], [4.228, 9.44, 22.881], [2.426, 7.27, 18.707], [5.978, 9.758, 21.061], [5.976, 1.784, 20.871], [9.478, 9.757, 21.06], [9.547, 8.541, 17.016], [5.845, 5.329, 17.379], [0.667, 4.806, 17.176], [2.476, 8.29, 22.452], [4.224, 7.0, 22.818], [2.488, 8.561, 17.061], [9.478, 3.04, 22.453], [9.537, 0.62, 17.142], [4.228, 5.625, 21.35], [7.729, 4.191, 22.881], [7.73, 6.999, 22.821], [4.229, 1.75, 22.828], [9.467, 7.248, 18.646], [2.477, 4.509, 21.062], [4.152, 5.809, 19.223], [4.388, 3.049, 18.586], [9.478, 4.504, 21.058], [5.978, 3.04, 22.454], [9.478, 8.289, 22.452], [6.049, 0.08, 17.622], [0.727, 6.998, 22.825], [4.229, 0.378, 21.355], [2.472, 7.036, 20.867], [7.886, 0.552, 19.173], [0.728, 1.75, 22.827], [6.747, 2.776, 17.006], [7.78, 4.39, 17.732], [0.763, 9.744, 17.038], [2.479, 1.788, 20.873], [4.602, 0.114, 15.573], [9.435, 1.848, 18.773], [2.477, 3.042, 22.456], [0.731, 0.917, 19.216], [0.707, 8.403, 18.869], [2.58, 1.838, 18.791], [5.979, 4.508, 21.063], [5.978, 7.033, 20.869], [6.114, 1.817, 18.687], [7.681, 5.845, 19.22], [1.84, 3.448, 18.014], [7.758, 3.114, 19.259], [7.729, 0.375, 21.354], [0.727, 5.627, 21.351], [7.531, 8.253, 18.53], [4.266, 8.338, 18.941], [7.728, 1.749, 22.823], [0.729, 0.377, 21.354], [9.658, 3.365, 17.45], [7.73, 5.624, 21.352], [9.481, 7.033, 20.869], [5.977, 8.29, 22.451], [2.479, 9.761, 21.064], [3.861, 3.834, 15.918], [5.015, 7.194, 14.854], [10.407, 5.42, 13.215], [0.904, 7.265, 11.907], [9.313, 5.831, 17.164], [3.087, 6.357, 11.794], [0.206, 8.84, 13.378], [3.591, 6.215, 14.241], [5.483, 2.498, 15.184], [7.232, 9.622, 15.407], [4.042, 4.589, 17.595], [0.081, 1.833, 15.001], [2.721, 0.349, 14.465], [5.219, 7.81, 16.586], [1.817, 4.457, 12.322]]}, "structure_after_r2SCAN": {"cell_angstrom": [10.5, 10.5, 28.0], "elements": "Si O Si O O O O O O Si O O O O Si Si O Si O Si O O O O Si O Si Si O O Si O O Si Si Si O O O Si O Si O O O Si Si Si Si O O O O O O O O O O O Si Si O O Si O O Si O O O O Hf O O O O O O O O O O O Hf Hf Hf O Hf O O O O O Hf Hf O O Hf O Hf O O O Hf O O O O Hf Hf O O Hf O O O O Hf Hf O O Hf Hf O O Hf O O Hf O O O Hf Hf O O O Hf O Hf O Hf O O Ti Na O O Na Na O Na O Ti Na Na O O", "tags": "111010101100101011100001100001100000100110101101111001101110001000011100111121222112111212221112212122221211222122212111211211122111122112212222111111111111111", "positions_angstrom": [[5.809, 9.914, 14.48], [10.148, 1.108, 10.031], [5.144, 3.674, 11.624], [9.895, 1.526, 6.047], [8.157, 5.326, 12.158], [2.95, 8.216, 5.325], [5.143, 8.654, 13.64], [3.954, 6.67, 8.75], [8.567, 3.267, 10.398], [9.324, 2.016, 11.11], [7.539, 0.433, 5.278], [5.524, 9.154, 5.25], [6.469, 6.285, 13.885], [8.316, 4.594, 7.69], [6.712, 1.063, 12.14], [4.426, 3.384, 8.573], [5.61, 5.28, 11.561], [6.941, 5.327, 8.266], [1.829, 2.296, 10.5], [0.412, 2.685, 6.59], [1.203, 8.597, 7.236], [1.874, 0.763, 8.214], [1.94, 2.366, 6.174], [6.306, 6.744, 7.691], [6.619, 8.975, 10.694], [10.326, 4.081, 6.025], [7.068, 9.426, 5.72], [8.041, 10.284, 8.32], [0.317, 2.795, 8.219], [5.515, 8.378, 9.716], [1.488, 2.906, 12.014], [9.375, 7.399, 7.27], [2.1, 6.208, 6.819], [9.219, 7.242, 5.653], [4.06, 9.236, 5.979], [2.875, 1.327, 7.024], [10.338, 2.692, 12.172], [3.12, 4.274, 8.244], [8.546, 5.795, 5.328], [8.565, 4.865, 10.635], [6.276, 0.784, 13.653], [1.636, 7.568, 6.046], [6.007, 10.307, 11.384], [5.764, 4.244, 8.219], [7.45, 5.631, 9.754], [6.766, 6.204, 12.312], [8.265, 1.59, 6.155], [5.1, 7.698, 8.335], [0.492, 6.758, 10.419], [4.468, 3.259, 10.192], [7.791, 9.687, 9.793], [0.289, 7.352, 5.12], [3.415, 0.221, 5.98], [9.999, 5.471, 10.369], [0.939, 4.441, 14.978], [9.588, 9.929, 7.984], [7.035, 7.721, 11.663], [6.338, 2.563, 11.713], [8.325, 1.028, 11.912], [7.849, 1.303, 7.734], [10.303, 8.498, 8.034], [2.657, 5.803, 8.294], [1.708, 6.132, 9.531], [7.112, 9.356, 7.352], [8.732, 4.411, 6.146], [4.313, 8.902, 7.531], [8.168, 8.371, 5.119], [0.967, 1.709, 9.247], [4.35, 3.523, 12.976], [10.428, 8.021, 9.556], [4.19, 2.051, 7.67], [7.878, 3.098, 5.654], [2.786, 4.28, 14.147], [4.157, 0.45, 18.932], [0.589, 5.736, 18.829], [0.684, 10.004, 14.98], [0.661, 4.038, 22.597], [2.054, 2.245, 13.364], [4.163, 4.038, 22.597], [0.662, 9.287, 22.598], [9.414, 1.628, 20.588], [2.496, 5.722, 16.975], [2.468, 0.518, 16.934], [7.662, 9.286, 22.597], [7.868, 9.689, 17.025], [4.074, 9.667, 17.206], [5.794, 6.92, 18.392], [4.164, 9.286, 22.597], [2.362, 7.159, 18.446], [5.913, 9.604, 20.778], [5.911, 1.631, 20.588], [9.414, 9.603, 20.777], [9.496, 8.444, 16.785], [5.769, 5.232, 17.121], [0.596, 4.699, 16.96], [2.412, 8.136, 22.168], [4.159, 6.846, 22.535], [2.409, 8.473, 16.834], [9.414, 2.887, 22.17], [9.418, 0.534, 16.863], [4.163, 5.471, 21.067], [7.665, 4.037, 22.598], [7.665, 6.845, 22.538], [4.164, 1.597, 22.545], [9.392, 7.124, 18.383], [2.412, 4.356, 20.779], [4.083, 5.681, 18.958], [4.321, 2.923, 18.363], [9.414, 4.351, 20.775], [5.913, 2.886, 22.171], [9.414, 8.136, 22.169], [5.991, -0.014, 17.328], [0.663, 6.845, 22.542], [4.164, 0.224, 21.072], [2.407, 6.882, 20.584], [7.818, 0.418, 18.897], [0.664, 1.596, 22.543], [6.672, 2.667, 16.735], [7.722, 4.266, 17.462], [0.694, 9.682, 16.874], [2.415, 1.634, 20.59], [4.537, -0.053, 15.303], [9.358, 1.722, 18.5], [2.413, 2.888, 22.172], [0.666, 0.731, 18.88], [0.636, 8.264, 18.638], [2.529, 1.717, 18.515], [5.914, 4.354, 20.78], [5.914, 6.879, 20.586], [6.046, 1.697, 18.41], [7.622, 5.71, 18.944], [1.774, 3.339, 17.786], [7.686, 2.983, 18.982], [7.664, 0.221, 21.07], [0.662, 5.473, 21.068], [7.46, 8.127, 18.273], [4.206, 8.211, 18.691], [7.663, 1.595, 22.54], [0.664, 0.224, 21.071], [9.596, 3.248, 17.187], [7.665, 5.47, 21.068], [9.416, 6.879, 20.586], [5.913, 8.136, 22.168], [2.414, 9.608, 20.78], [3.799, 3.678, 15.729], [5.004, 7.13, 14.669], [10.395, 5.351, 13.122], [0.829, 7.203, 11.893], [9.248, 5.724, 16.892], [3.071, 6.433, 11.748], [0.033, 8.713, 13.372], [3.574, 6.176, 14.057], [5.416, 2.42, 14.933], [7.19, 9.442, 15.15], [3.98, 4.474, 17.386], [0.005, 1.81, 14.918], [2.611, 0.358, 14.358], [5.167, 7.76, 16.368], [1.854, 4.467, 12.16]]}, "run_times": ["melt and quench of 2 cells with the learned potential PET-MAD, 64 runs (159 atoms): 2,550 to 6,234 s each on 4 vCPUs (AMD EPYC, Intel Xeon).", "r²SCAN relaxation, 128 runs (159 atoms): 99 to 938 s each on 16 vCPUs (AMD EPYC, Intel Xeon).", "HSE06 single point, 4 runs (159 atoms): 542 to 815 s each on 16 vCPUs (AMD EPYC, Intel Xeon)."]}